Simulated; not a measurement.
{"formula": "Mg2NbN3", "space_group": "C2/c", "property": "point defect", "of": {"defect": "interstitial Mg"}, "method": {"name": "HSE06 supercell at one k-point, with the atoms held where r²SCAN left them after a search in PBEsol, and corrected for its size", "program": "VASP 6.6.1, with our DFT code for the band gap and the permittivities, and pydefect 0.10.1 for the correction"}, "notes": ["Charges from +2 to 0 were calculated, in a supercell of 72 atoms whose images lie 9.5 Å apart. There, at one mean-value k-point, away from Γ, VASP relaxed six defect structures with PBEsol, and then, with r²SCAN, the best at each charge that the defect held. A relaxation stops, often at its first step in the second functional, once it is predicted to gain under 4 meV more in the first or 8 meV in the second, and that gain is counted. One that runs out of steps may have up to 50 meV left. The size correction (after Kumagai and Oba) uses a static permittivity of 11 to 76 by axis.", "Only its likeliest places were calculated, so a lower one may have been missed. Only the nearest neighbours are listed, so longer bonds may be left out.", "The remaining notes are on the crystal's structure and ground state.", "The gap in r²SCAN is typically 20 to 30% too narrow, by our tests."], "caution": "Some of these results are doubtful; see the notes after them.", "structure": {"cell": {"a": 9.485, "b": 6.153, "c": 5.7, "beta": 117.83}, "sites": [["Mg", "8f", 0.1649, 0.0806, 0.0772], ["Nb", "4e", 0, 0.4106, 0.25], ["N", "4e", 0, 0.0995, 0.25], ["N", "8f", 0.1563, 0.4303, 0.0736]], "relaxed_in": "r²SCAN", "starting_structure": "a calculated one from the Materials Project"}, "values": {"host_band_gap_eV": 2.31, "stable_charges": [2, 1, 0], "further_charges_may_be_stable": true, "transition_levels": [{"charges": "+2/+1", "above_valence_band_eV": null, "below_conduction_band_eV": null}, {"charges": "+1/0", "above_valence_band_eV": null, "below_conduction_band_eV": null}]}, "ground_state": {"method": "r²SCAN", "program": "our DFT code", "energy_above_hull_meV_per_atom": 0, "magnetic_order": "none"}, "notes_on_the_results": {"notes": ["VASP then ran HSE06 on two of the defect's structures and on the perfect cell, with the atoms held. Those are the states that were stable in r²SCAN or might become so, and the hybrid hasn't tested any other charge. The valence-band top is the perfect cell's highest level, moved by r²SCAN's step from its k-point to the true top, and the gap of 2.3 eV is HSE06's by our DFT code.", "A carrier is widely spread in the hybrid. In so small a cell its exchange with itself and the size correction then make its level too deep, so that isn't settled.", "As the Fermi level rises through the gap, the defect's charge goes from +2 to +1, then 0. (+2/+1) isn't settled, and came out 1.94 eV above the valence-band top and 0.36 eV below the conduction-band bottom. (+1/0) isn't settled: at a charge of 0, a further electron may well be held like the one before it, but this method can't show by how much. It isn't known whether the defect can turn negative.", "Counting from the valence-band top, the study from r²SCAN's energies, in the same gap, has (+2/+1) at 1.82 eV; (+1/0) not settled. That study's energy at a charge of +1 isn't plain r²SCAN's, whose self-interaction tends to spread a carrier. The trapped electron's energy is taken from its orbital, as calculated in the same structure without that carrier. Not all of that study's levels are settled.", "At a charge of +2, it has 6 N at 2.13 to 2.51 Å and 4 Mg at 2.45 to 2.58 Å. At a charge of +1, with one unpaired electron and 65% of the atoms' spin on two Nb, it has 6 N at 2.14 to 2.47 Å and 4 Mg at 2.44 to 2.55 Å.", "At a charge of +1 a carrier has a wide orbital, which in so small a cell gains up to 0.15 eV too much by exchange with itself, so it may be bound that much less. With self-interaction taken out, the study in r²SCAN traps an electron 0.49 eV from the conduction-band bottom, at a charge of +1. Methods can differ by half an eV or more on such a carrier, even on one structure."], "on_the_method": {"known_error": "This sort of defect wasn't checked systematically, but donors' levels deeper than 0.1 eV were 0.3 eV from measured ones on average, and anion vacancies' 0.5 eV."}}, "run_times": {"this_property": ["Our DFT code, r²SCAN single point (12 atoms, 60 k-points): 6 s on 4 vCPUs (Intel Xeon 6975P-C).", "Our DFT code, HSE06 single point with band energies (12 atoms, 60 k-points, bands at 5 k-points): 46 s on 16 vCPUs (AMD EPYC).", "Our DFT code, r²SCAN single point with band energies (12 atoms, 5×5×5 k-mesh, bands at 4 k-points): 9 s on 4 vCPUs (AMD EPYC).", "Our DFT code, r²SCAN DFPT Γ-point phonons, permittivity and Born charges with their ground state (12 atoms, 105 k-points, further k-points of its own for the field's response): 44 s on 16 vCPUs (Intel Xeon).", "pydefect, finite-size charge corrections, 10 runs: 2 to 5 s each on 4 vCPUs (AMD EPYC), summing to 28 s.", "Its runs, timed or not, include those on the perfect crystal, and the semilocal search for the defect's structures."]}}